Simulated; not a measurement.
{"formula": "Pt2AuAl", "space_group": "P4/mmm", "property": "relaxed structure and formation energy", "method": {"name": "r²SCAN", "program": "our DFT code", "known_error": "On alloys and other crystals with few anions or none in our tests, it missed measured formation enthalpies by 0.05 eV per atom and volumes by 1.5% on average. Its competing phases and elements may have used any of our builds. Put on one zero, their energies agreed within 0.13 meV per atom in nine of ten, but about one magnetic run in fifty ended in another state."}, "notes": ["A learned potential took the relaxation's first steps, and DFT finished it. No distortion of lower symmetry was looked for, except any that an order of spins or orbitals brings, so the crystal may be unstable against one.", "The values with spin–orbit coupling rest on a further run, with no atom moved. All the others leave it out. In our tests on six compounds, our DFT code and VASP differed by 0.01 eV per atom on average in the coupling's effect on the formation energy.", "The hull is built from a list of measured and predicted phases of these elements, in the same method. Most of those were relaxed by a learned potential and then loosely by DFT, which in a few left the potential's cell as it was.", "In our tests the cohesive energies of 22 transition metals missed by 0.4 eV per atom on average, and a compound carries its elements' errors in proportion.", "The states at the Fermi level are averaged over about 0.1 eV.", "The formation energy is relative to fcc Pt, fcc Au and fcc Al.", "Our list of phases has no other structure of this formula, so none was compared."], "structure": {"cell": {"a": 3.997, "c": 3.825}, "sites": [["Pt", "2e", 0, 0.5, 0.5], ["Au", "1a", 0, 0, 0], ["Al", "1c", 0.5, 0.5, 0]], "relaxed_in": "r²SCAN", "before_relaxation": {"source": "a calculated one from the Alexandria database", "space_group": "P4/mmm", "cell": {"a": 4.035, "c": 3.851}, "sites": [["Pt", "2e", 0, 0.5, 0.5], ["Au", "1a", 0, 0, 0], ["Al", "1c", 0.5, 0.5, 0]]}}, "values": {"formation_energy_eV_per_atom": -0.578, "energy_above_hull_meV_per_atom": 101, "cohesive_energy_eV_per_atom": 5.17, "band_gap_eV": 0.0, "states_at_fermi_level_per_eV_per_atom": 0.13, "unenhanced_sommerfeld_coefficient_mJ_per_K2_per_mol_of_atoms": 0.3, "density_g_per_cm3": 16.69, "volume_Å3_per_atom": 15.28, "magnetic_order": "none", "formation_energy_with_spin_orbit_eV_per_atom": -0.566, "band_gap_with_spin_orbit_eV": 0.0, "states_at_fermi_level_with_spin_orbit_per_eV_per_atom": 0.16, "dimensions_of_bonding": 3, "is_polar": false, "nearest_neighbours_Å": {"Pt–Al": 2.77, "Pt–Au": 2.77}, "neighbours": {"Pt": "4 Au at 2.77 Å, 4 Al at 2.77 Å and 4 Pt at 2.83 Å [cuboctahedron]", "Au": "8 Pt at 2.77 Å and 4 Al at 2.83 Å [cuboctahedron]", "Al": "8 Pt at 2.77 Å and 4 Au at 2.83 Å [cuboctahedron]"}, "shortest_distances_of_other_pairs_Å": {"Au–Au": 3.82, "Al–Al": 3.82}, "lowest_mixture_of_other_formulas": [{"formula": "Pt2Al", "space_group": "Pmma", "share_of_atoms": 0.75, "formation_energy_eV_per_atom": -0.906, "structure_is_from": "the Materials Project"}, {"formula": "Au", "share_of_atoms": 0.25}], "energy_above_that_mixture_meV_per_atom": 101}, "notes_on_the_results": {"notes": ["The relaxed crystal is itself among the listed phases, one built by analogy with a form of Pt₂CuAl.", "No lower state came from starting with parallel spins.", "Its electrons could fill whole bands, but these overlap the next by at least 0.91 eV."]}, "run_times": {"relaxation_and_ground_state": ["The learned potential PET-MAD, first guess at the structure, which DFT may not use (4 atoms): 9 s on 4 vCPUs (AMD EPYC).", "Our DFT code, r²SCAN single point, 4 runs (4 atoms): from 8 s (128 k-points, spin-polarised) to 11 s (500 k-points, spin-polarised, light settings) on 4 vCPUs (Intel Xeon), summing to 37 s.", "Our DFT code, r²SCAN relaxation (4 atoms, 588 k-points, 5 steps): 13 s on 4 vCPUs (Intel Xeon).", "Our DFT code, r²SCAN relaxation (4 atoms, 3,528 k-points, 4 steps): 13 s on 16 vCPUs (Intel Xeon).", "Our DFT code, r²SCAN single point with band energies (4 atoms, 686 k-points, bands at 326 k-points): 14 s on 4 vCPUs (Intel Xeon).", "Our DFT code, r²SCAN single point with density of states (4 atoms, 2,304 k-points): 29 s on 4 vCPUs (Intel Xeon).", "Our DFT code, r²SCAN+SOC single point with density of states (4 atoms, 2,304 k-points): 18 s on 16 vCPUs (Intel Xeon).", "Together these used 15 vCPU-minutes."]}}